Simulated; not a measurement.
{"formula": "ZnPt2Se3", "space_group": "P-3m1", "property": "orbital make-up of the electronic states", "method": {"name": "r²SCAN, with Löwdin's projections of the states", "program": "our DFT code", "known_error": "In our tests on 61 crystals, our DFT code and VASP agreed within 0.05 eV on a centre and 1 point on a share nine times in ten, but another choice of orbitals often changes a share by 10 to 60% of itself, and typically moves a centre by 0.1 eV, or by 0.3 for an early metal's d and 0.7 for a metal's p."}, "notes": ["Our DFT code projects the states on free atoms' orbitals, made orthogonal by Löwdin's method, and our own script averages over energy, so counts and shares are approximate.", "A shell's centre is the mean energy of the middle 80% of its filled states, over all its element's atoms, and its marks are the means around their 10% and 90% points. Its count includes its share of the bonds, so a formally empty shell has one too.", "In our tests against measurement (in arXiv:1505.05245 and arXiv:2007.11150), r²SCAN put the d states of Zn and Cd 1.6 to 3.2 eV too high.", "Energies are from the Fermi level, and states are counted down to −12 eV, or −17 for Zn 3d and Se 4p. A shell may have gaps between its marks, so its centre is a mean and needn't be a level. Weight in a distant band can pull a mark far out, and the centre too.", "Densities of states are of both spins, and are converged to about 5%, except beside narrow peaks and in dips. Those at the Fermi level are averaged over about 0.1 eV, so beside a steep edge they take in its tail.", "The rest of the states lies in shells that aren't named, such as most elements' outer s, or in no orbital, as between the atoms. Most metals' empty p shells aren't projected on, so their neighbours' counts and shares take in part of that weight.", "These states are calculated without spin–orbit coupling, which would split Pt 5d and Se 4p."], "values": {"filled_shells": {"Zn 3d": {"electrons_per_atom": 10.0, "centre_eV": -7.2, "lower_mark_eV": -7.4, "upper_mark_eV": -6.8}, "Pt 5d": {"electrons_per_atom": 8.7, "centre_eV": -3.71, "lower_mark_eV": -6.0, "upper_mark_eV": -1.8}, "Se 4p": {"electrons_per_atom": 4.4, "centre_eV": -3.98, "lower_mark_eV": -6.7, "upper_mark_eV": -1.3}}, "states_at_the_fermi_level_per_eV_per_atom": 0.096, "mean_states_per_eV_per_atom_in_ranges_from_the_fermi_level": {"−1.5 to 0 eV": 0.4, "−0.3 to 0 eV": 0.18, "0 to 0.3 eV": 0.07, "0 to 1.5 eV": 0.31}, "shares_at_the_fermi_level_percent": {"Se 4p": 42, "Pt 5d": 23, "the rest": 35}, "states_at_the_fermi_level_per_eV_per_atom_of_its_element": {"Zn 3d": 0.003, "Pt 5d": 0.066, "Se 4p": 0.08}}, "structure": {"cell": {"a": 7.399, "c": 5.007}, "sites": [["Zn", "2d", "1/3", "2/3", 0.3243], ["Pt", "1a", 0, 0, 0], ["Pt", "3e", 0.5, 0, 0], ["Se", "6i", 0.1741, 0.8259, 0.7427]], "relaxed_in": "r²SCAN", "starting_structure": "a calculated one from the Alexandria database"}, "ground_state": {"method": "r²SCAN", "program": "our DFT code", "energy_above_hull_meV_per_atom": 102, "magnetic_order": "none"}, "notes_on_the_results": {"notes": ["Within 1.5 eV of the Fermi level the density of states, per eV and atom and averaged over about 0.1 eV, is highest (0.91) at the lower end of that range. Within 1.5 eV of the Fermi level it is lowest (0.049) at +0.10 eV."]}, "run_times": {"this_property": ["Our DFT code, r²SCAN single point with density of states (12 atoms, 252 k-points, 1,300-point k-mesh for the density of states): 35 s on 16 vCPUs (Intel Xeon)."]}}